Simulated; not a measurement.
{"formula": "Ag2ZnIn2S5", "space_group": "Cm", "property": "point defect", "of": {"defect": "Mg on In's site", "site": ["In", "2a", 0.8092, 0, 0.8003]}, "method": {"name": "r²SCAN supercell at one k-point, searched from several starting structures in PBEsol, corrected for its size, and set against HSE06's band edges", "program": "VASP 6.6.1, with our DFT code for the band edges and the permittivity, and pydefect 0.10.1 for the correction", "known_error": "Twenty-four acceptors' levels were 0.26 eV from measured ones on average, and mostly too deep; formation energies were 0.5 eV off for Schottky and Frenkel pairs, nearly all in halides, and a like calculation of neutral oxygen vacancies was 0.8 eV off."}, "notes": ["Only the nearest neighbours are listed, so longer bonds may be left out.", "The remaining notes are on the crystal's structure and ground state.", "r²SCAN puts Cu's and Ag's filled d levels too high, so such a compound's gap is typically 0.6 to 1.1 eV too narrow, and can close."], "caution": "Some of these results are doubtful; see the notes after them.", "structure": {"cell": {"a": 20.972, "b": 3.984, "c": 5.849, "beta": 106.12}, "sites": [["Ag", "2a", 0, 0, 0], ["Ag", "2a", 0.2118, 0, 0.206], ["Zn", "2a", 0.4117, 0, 0.4127], ["In", "2a", 0.6032, 0, 0.6118], ["In", "2a", 0.8092, 0, 0.8003], ["S", "2a", 0.1066, 0, 0.8678], ["S", "2a", 0.3167, 0, 0.067], ["S", "2a", 0.5033, 0, 0.2746], ["S", "2a", 0.7061, 0, 0.4747], ["S", "2a", 0.903, 0, 0.6209]], "relaxed_in": "r²SCAN", "starting_structure": "a calculated one, made by putting other elements into a structure from the Materials Project or the Crystallography Open Database and relaxing it with the learned potential PET-OMat"}, "values": {"host_band_gap_eV": 1.24, "stable_charges": [0, -1], "transition_levels": [{"charges": "0/-1", "above_valence_band_eV": 0.11, "below_conduction_band_eV": 1.13, "kind": "shallow acceptor"}], "formation_energy_with_fermi_level_at_valence_band_top_eV": {"0": 0.49, "-1": 0.6}, "formation_energy_with_fermi_level_in_mid_gap_eV": -0.02, "growth_for_these_energies": {"favours_the_defect": "most", "chemical_potentials_from_elements_at_0_K_eV": {"Mg": -3.32, "In": -2.06}, "in_equilibrium_with": ["the phases into which the crystal would decompose, in its place", "solid AgInS₂ from the Materials Project", "solid AgS₂ (structure by analogy)", "solid Ag₂S from the Materials Project", "solid MgS from the Materials Project"]}}, "ground_state": {"method": "r²SCAN", "program": "our DFT code", "energy_above_hull_meV_per_atom": 21, "magnetic_order": "none"}, "notes_on_the_results": {"notes": ["Charges from +1 to −1 were calculated, in a supercell of 50 atoms whose images lie 9.9 Å apart. There, at one mean-value k-point, away from Γ, VASP relaxed ten defect structures with PBEsol, and then, with r²SCAN, the best at each charge that the defect held. A relaxation stops, often at its first step in the second functional, once it is predicted to gain under 4 meV more in the first or 8 meV in the second, and that gain is counted. One that runs out of steps may have up to 50 meV left. The size correction (after Kumagai and Oba) uses a static permittivity of 9.2 to 10.2 by axis. Of two sites it is on the one that is lowest at a charge of −1, by 0.36 eV in PBEsol. Its other charges were started only there, and on another site its levels may differ.", "Aligned by the mean electrostatic potential, HSE06's valence-band top lies 0.47 eV below r²SCAN's, and its conduction-band bottom 0.18 eV above r²SCAN's, whose gap is 0.60 eV with the supercell's settings. Unless it is said below, a deep level stays put while those edges move, so its depth changes by that edge's shift.", "The level (0/−1) is shallow: no deeper state of its hole was found by a search that began in PBEsol, and a hydrogen-like model with a calculated band mass of 0.79 free-electron masses binds it by roughly 0.11 eV.", "At a charge of −1, it has 4 S at 2.40 to 2.46 Å, where In had 4 S at 2.45 to 2.51 Å.", "These energies put the crystal 21 meV per atom above its competing phases of other formulas, which is within the functional's error, so it is taken as level with them, which narrows the chemical potentials' range or fixes them.", "With the Fermi level at the valence-band top, the formation energy is 1.57 eV at a charge of +1. By these runs that charge is never stable, and in a larger cell the defect may not keep it.", "With the Fermi level less than 0.64 eV below the conduction-band bottom its energy is below zero, so it would form until it had pushed the Fermi level back."]}, "run_times": {"this_property": ["Our DFT code, r²SCAN single point (10 atoms, 40 k-points): 11 s on 4 vCPUs (Intel Xeon Platinum 8259CL).", "Our DFT code, HSE06 single point (10 atoms, 100 k-points): 4.2 min on 16 vCPUs (AMD EPYC).", "Our DFT code, r²SCAN single point with band energies (10 atoms, 100 k-points, bands at 4 k-points): 17 s on 4 vCPUs (AMD EPYC).", "Our DFT code, r²SCAN DFPT Γ-point phonons, permittivity and Born charges with their ground state (10 atoms, 160 k-points, further k-points of its own for the field's response): 12 min on 4 vCPUs (Intel Xeon Platinum 8124M).", "pydefect, finite-size charge corrections, 9 runs: 2 to 4 s each on 4 vCPUs, summing to 25 s.", "Its runs, timed or not, include those on the perfect crystal, and any on an element, but not those behind its hull of competing phases."]}}